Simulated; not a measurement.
{"formula": "AgRuVO6", "space_group": "C2/c", "property": "magnetic ground state among collinear orders", "method": {"name": "r²SCAN", "program": "dft", "known_error": "On insulators without a U in our tests, it told rightly whether a magnet has a net moment or is an antiferromagnet in 124 of 135, missed measured ordered moments by 0.4 μB on average, and gave an order to 9 of 22 that really have none. Its competing phases and elements may have used any of our builds. Put on one zero, their energies agreed within 0.13 meV per atom in nine of ten, but about one magnetic run in fifty ended in another state."}, "notes": ["The moments are spins alone, and a site's is that within a sphere whose radius is about 0.4 of its atom's shortest bond. That holds only a third to three quarters of a 4d or 5d ion's spin.", "A label such as O3 counts that element's sites, in the structure's order."], "caution": "Some of these results are doubtful; see the notes after them.", "values": {"magnetic_order": "antiferromagnetic", "kind_of_order_is_decided_in_this_method": false, "net_moment_μB_per_formula_unit": 0.0, "site_moments_μB": {"Ag": [0.28, -0.28], "Ru": [1.25, -1.25], "V": [0.05, -0.05], "O3": [0.08, -0.08], "O1": [0.03, -0.03]}, "list_of_orders": [{"order": "parallel spins", "energy_meV_per_magnetic_atom": 0}, {"order": "the ground state's order (spins opposed in 2/3 of the Ru–Ru pairs at 5.02 Å and 2/3 at 5.51 Å)", "energy_meV_per_magnetic_atom": 21}, {"order": "spins opposed in none of the Ru–Ru pairs at 5.02 Å and all at 5.51 Å", "energy_meV_per_magnetic_atom": 34}, {"order": "spins opposed in 2/3 of the Ru–Ru pairs at 5.02 Å and 1/3 at 5.51 Å", "energy_meV_per_magnetic_atom": 41}]}, "structure": {"cell": {"a": 4.97, "b": 8.825, "c": 9.364, "beta": 91.01}, "sites": [["Ag", "4a", 0, 0, 0], ["Ru", "4e", 0, 0.3541, 0.25], ["V", "4e", 0, 0.684, 0.25], ["O", "8f", 0.1407, 0.4776, 0.8596], ["O", "8f", 0.1828, 0.17, 0.8645], ["O", "8f", 0.1987, 0.2073, 0.3591]], "relaxed_in": "r²SCAN", "starting_structure": "a calculated one from the Alexandria database"}, "ground_state": {"method": "r²SCAN", "program": "dft", "energy_above_hull_meV_per_atom": 66}, "notes_on_the_results": {"notes": ["By their coarse meshes of k-points, the list's energies can be several meV off.", "The crystal's relaxation began in space group P-31c with 18 atoms in the primitive cell, and didn't keep that symmetry.", "The magnetic order is undecided, since the states that were compared may fill their orbitals differently. The values are for the one that ends lowest. Spins are parallel out to 4.97 Å, and opposed in all of the Ru–Ru pairs at 5.06 Å and in none at 5.34 Å. The spins form alternating (100) layers, 2.5 Å apart.", "This is the lowest state found from 17 collinear starts. The list's distances and energies, per Ru, are from rougher runs with fewer k-points, on the structure relaxed from parallel spins. With the two compared states relaxed and with the full k-points, this state lies 34 meV per Ru below parallel spins. The list leaves out the state without moments, which lies at +333.", "This order ends lower than in the list, after a relaxation that strains the crystal by up to 1.6% and shifts atoms by up to 0.20 Å.", "This order drops a symmetry axis through the Ru ions, whose partly filled d level can then take a filling of its orbitals that parallel spins may have missed. So its difference from parallel spins may not be a coupling of the spins, and the order is in doubt.", "Without a U, the gap in r²SCAN of a compound with moments on an open d shell can be several times too narrow.", "The ground state leaves out spin–orbit coupling, which is strong on Ru, and can change or remove the moments, and with them the order and any gap."]}}